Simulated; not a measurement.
{"formula": "Ti3RuPd2", "space_group": "P4/mmm", "property": "altermagnetism and spin splitting", "method": {"name": "r²SCAN", "program": "dft", "known_error": "Its classing of a given order agreed with a second analysis for all 137 antiferromagnets in our tests, so it is as sure as the calculated order and structure."}, "notes": ["The remaining notes are on the crystal's structure and ground state.", "r²SCAN can give a metal moments that are too large, or that the real one lacks, and can choose the wrong order."], "structure": {"cell": {"a": 3.02, "c": 10.085}, "sites": [["Ti", "1a", 0, 0, 0], ["Ti", "2g", 0, 0, 0.3473], ["Ru", "1d", 0.5, 0.5, 0.5], ["Pd", "2h", 0.5, 0.5, 0.1844]], "relaxed_in": "r²SCAN", "starting_structure": "a calculated one from the Alexandria database"}, "values": {"is_altermagnet": false, "largest_spin_moment_within_a_sphere_μB": 0.75}, "ground_state": {"method": "r²SCAN", "program": "dft", "energy_above_hull_meV_per_atom": 38, "magnetic_order": "antiferromagnetic"}, "notes_on_the_results": {"notes": ["In the calculated order, spins are parallel out to 9.55 Å, and opposed in all of the Ti1–Ti1 pairs at 10.09 Å and in all at 10.53 Å. An element's sites are numbered as they come in the structure. The real crystal's pattern can be another.", "It isn't an altermagnet, since a translation takes one spin's atoms to the other's, which makes the two spins' bands the same at every k-point. None of the orders that were searched is one."]}}